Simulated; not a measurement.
{"formula": "ScIr3", "space_group": "Pm-3m", "property": "phonon-limited electrical resistivity", "method": {"name": "Harmonic phonons and their coupling to the electrons by linear response in PBEsol, with spin–orbit coupling, and then the Boltzmann equation, whose result our own script scales to the converged plasma energy", "program": "dft", "known_error": "In our tests on 16 heavy metals it gave 0.6 to 1.3 times the measured resistivities, and typically 0.85 times."}, "notes": ["The mesh of phonons stands for a supercell 12 Å wide. The electrons' smearing of 0.4 eV, with which the phonons were calculated, can hide a weak charge-density wave. For the sums over the Fermi surface, the phonons and their coupling were interpolated onto a much denser mesh.", "The wire is a square one along an edge of the cubic cell, whose walls scatter every electron diffusely. Wires in other directions may differ: in our two tests on cubic metals, they gave up to 7% more in NiAl, and about twice as much in ReO₃.", "Spin fluctuations are left out, and if they are strong here they would add to the resistivity.", "In our tests on 19 superconductors, which were without spin–orbit coupling, λ in PBEsol missed the value inferred from experiment by a factor of 1.4 on average.", "It's in PBEsol since the DFT code's linear response in r²SCAN doesn't take spin–orbit coupling."], "caution": "Some of these results are doubtful; see the notes after them.", "values": {"resistivity_300K_microohm_cm": 24, "resistivity_rise_300K_percent_per_K": 0.36, "resistivity_77K_microohm_cm": 4.1, "resistivity_of_8nm_wire_along_best_of_three_axes_300K_microohm_cm": 33, "current_weighted_mean_free_path_300K_nm": 3.4, "drude_lifetime_300K_fs": 6.2, "electronic_thermal_conductivity_by_wiedemann_franz_300K_W_per_m_K": 31, "plasma_energy_eV": 5.7, "root_mean_square_fermi_speed_1e6_m_per_s": 0.39, "states_of_both_spins_at_fermi_level_per_eV_per_atom": 1.19, "electron_phonon_coupling_lambda": 0.71, "transport_electron_phonon_coupling": 0.69, "phonon_energy_below_which_half_of_the_transport_coupling_lies_meV": 15, "phonon_energy_below_which_half_of_the_resistivity_at_77K_lies_meV": 14}, "structure": {"cell": {"a": 3.918}, "sites": [["Sc", "1a", 0, 0, 0], ["Ir", "3c", 0, 0.5, 0.5]], "relaxed_in": "r²SCAN", "starting_structure": "a calculated one from the Materials Project"}, "ground_state": {"method": "r²SCAN", "program": "dft", "energy_above_hull_meV_per_atom": 6, "magnetic_order": "none"}, "notes_on_the_results": {"notes": ["The values aren't for the structure given, but for the one to which it relaxes again in PBEsol without spin–orbit coupling, where its volume is 1.7% smaller.", "The density of states is averaged over much less than 0.1 eV, and a mean over that range differs from it.", "In μΩ cm, the resistivity is 1207 times the transport coupling, λ_tr, over the square of the plasma energy in eV, times 0.97 for how fully 300 K excites the phonons, and times 0.98 for the rest: the current favours the states that scatter least, and the bands change within kT of the Fermi level. The rise with temperature and the value at 77 K are by Ziman's formula, which at 77 K lay 10 to 80% above the full Boltzmann equation in our tests.", "The mean free path isn't scaled to the converged plasma energy, and its convergence with the mesh for the Fermi surface wasn't checked. With an eighth of the points on the mesh for the Fermi surface, the resistivity comes out 2% lower, and the wire's differs by 2%. The full mesh's density of states is within 3% of the converged one. The phonons' own mesh wasn't refined. The phonons were calculated directly at none of the wavevectors that would double the primitive cell, so an instability there could be missed."]}, "run_times": {"this_property": ["PBEsol single point (4 atoms, 128 k-points): 2 s on 4 vCPUs (Intel Xeon 6975P-C).", "PBEsol relaxation, 2 runs (4 atoms): 7 s (686 k-points, 5 steps) and 9 s (3,456 k-points, 3 steps) on 4 vCPUs (Intel Xeon).", "PBEsol+SOC DFPT electron–phonon coupling with its ground state, Boltzmann resistivity and Eliashberg equations (4 atoms, 9×9×9 k-mesh, 3×3×3 q-mesh, 26×26×26 fine k- and q-mesh): 16 min on 60 vCPUs (Intel Xeon).", "Together these used 16 vCPU-hours."]}}